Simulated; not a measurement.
{"material": "amorphous SiO₂/largely crystalline HfO₂ with an oxide layer of 50% Eu and 50% Nb", "family": "dipole layers between amorphous silica and largely crystalline hafnia", "design": {"dopant": "Eu", "codopant": "Nb", "share": 50}, "added_cations_1e14_per_cm2": {"Eu": 3.63, "Nb": 3.63}, "method": "Learned potentials made this structure. NEP89 quenched the two films, and PET-MAD relaxed them, and then, with every mass set to 25 u, melted the middle of the stack at 5000 K, held it at 3200 K for 4.5 ps, cooled it to 1400 K in 9 ps and then to 100 K, and relaxed it. r²SCAN in VASP at 420 eV (PAW, Γ point, dipole correction) then relaxed it for up to 12 steps, towards 0.12 eV/Å. Atoms tagged 0 stayed where the potentials put them, and those tagged 2 moved as one body. A threshold shift is the vacuum step of a blank, which is the same stack with a layer of HfO₂, less this stack's. The learned potential is poor for open 4f shells, so it melted Y in place of Eu, and only the DFT relaxation tells the two apart. There Eu is trivalent, with its 4f electrons held in the core, so their levels are left out of the gap. Our DFT code has no PAW file of Eu, Gd or Yb with 4f in the core, so VASP calculated these cells. The undoped ones are our DFT code's.", "check_against_measurements": "This method missed its check: for six elements, differences between mean shifts were 0.32 V off, where 0.25 was allowed and predicting no change gives 0.44. That supports a large change's direction, and not its size. The other quantities are unchecked. No measured shift was compared for Eu. No measured shift was compared for Nb.", "limits": "There is no silicon channel, gate metal or fixed charge, and the layer was put at the interface by hand. The potentials have no explicit long-range electrostatics. PET-MAD's energies favour large dipoles more than r²SCAN's do, so it probably exaggerates differences between layers. The slab's free faces can set its gap. The melt's height is fixed by an assumed volume for each oxide, which the added thickness mostly repeats.", "note": "This is one small glass. Its step scatters from glass to glass by 0.6 to 1.2 V, depending on the layer, so only the mean of many is a prediction. A state's shares are of its weight inside VASP's PAW spheres, and another division would give other shares.", "zero_of_the_shifts": "The blank only adds HfO₂ to HfO₂, which should shift nothing, yet its vacuum step lies 0.26 ± 0.05 V from that of the stack with no layer, for an unknown cause. So the zero of these shifts is unsure by about that much, and those from the blank were mostly more negative than the measured ones. This layer's mean shift is negative from the blank and positive from the stack with no layer, so the calculation doesn't show which way it moves a threshold.", "threshold_shift_of_all_cells_V": {"mean": -0.213, "standard_error": 0.067, "cells": 127, "mean_from_the_stack_with_no_layer": 0.052}, "r2SCAN": {"vacuum_step_hafnia_less_silica_eV": -1.102, "slab_gap_eV": 3.113, "highest_filled_state_shares": {"O": 0.9, "Si": 0.0, "Hf": 0.1, "Eu": 0.0, "Nb": 0.0}, "lowest_empty_state_shares": {"O": 0.16, "Si": 0.0, "Hf": 0.06, "Eu": 0.03, "Nb": 0.75}, "threshold_shift_V": 0.012, "largest_force_left_eV_per_angstrom": 0.185, "dopants": {"Eu": {"effective_coordination_number": 5.84, "oxygen_bond_angstrom": 2.342, "share_of_its_oxygens_on_Si": 0.36, "share_of_its_oxygens_on_Hf": 0.68}, "Nb": {"effective_coordination_number": 4.7, "oxygen_bond_angstrom": 1.95, "share_of_its_oxygens_on_Si": 0.26, "share_of_its_oxygens_on_Hf": 0.53}}, "Si_O_Si_bridges": 43, "oxygens_on_one_Si": 10, "O_O_bonds": 0}, "structure_from_the_learned_potentials": {"cell_angstrom": [10.5, 10.5, 30.0], "elements": "O O O Si O O Si Si O O O O O O Si O O Si Si O O O Si O O Si Si Si Si O O O Si Si O O O O O O O O O Si O Si O O O O O O Si Si Si O Si O Si O Si O O Si O Si Si O O O O O O O Hf Hf O O O Hf O O O Hf O Hf Hf O O O O Hf O Hf O O Hf O Hf O Hf O O Hf O Hf O O O O O O Hf O O O O Hf Hf Hf O O O O O Hf O Hf O O O Hf Hf Hf O O Hf O Hf O O O O O Eu O O O Eu Nb O O O O Eu Nb O O Nb O O O O O O O Nb Eu", "tags": "010101000100110001111001111100000010100001110011001100111000000011110011212111122111122221111111211112222122122221112211222111121211211221221121111111111111111111111111", "positions_angstrom": [[1.491, 1.993, 9.049], [1.229, 4.182, 13.184], [9.067, 2.102, 5.543], [5.641, 0.331, 12.828], [9.126, 8.83, 7.701], [2.443, 6.145, 12.141], [10.117, 4.784, 8.425], [3.852, 3.66, 6.712], [1.049, 8.034, 7.768], [5.646, 8.431, 10.042], [8.272, 7.332, 5.701], [5.706, 0.946, 8.27], [7.522, 2.256, 9.851], [0.279, 10.12, 9.327], [5.2, 6.271, 7.327], [8.322, 10.027, 5.506], [3.523, 3.583, 8.272], [0.683, 0.99, 10.067], [5.312, 6.266, 13.686], [9.546, 4.334, 9.92], [10.218, 8.538, 12.365], [2.605, 4.09, 5.8], [10.39, 8.672, 8.703], [1.7, 0.685, 11.314], [10.32, 5.985, 11.851], [8.803, 2.979, 10.613], [6.941, 8.902, 10.878], [1.242, 5.122, 11.822], [1.323, 4.971, 6.174], [8.034, 4.657, 5.897], [4.728, 7.453, 6.321], [4.507, 6.543, 8.774], [7.152, 0.854, 9.021], [3.943, 8.838, 6.617], [3.14, 8.08, 10.627], [4.949, 4.838, 6.622], [1.711, 4.325, 10.438], [9.481, 3.463, 7.721], [6.614, 1.457, 5.824], [8.233, 0.871, 7.802], [0.058, 4.29, 5.435], [7.529, 10.076, 9.919], [6.237, 7.045, 14.775], [4.211, 8.011, 9.425], [1.112, 4.947, 7.803], [1.286, 8.006, 6.155], [9.93, 1.795, 10.678], [4.704, 7.355, 12.64], [4.82, 10.1, 6.19], [6.773, 6.34, 7.588], [6.19, 1.822, 12.405], [10.226, 7.596, 9.874], [9.26, 3.594, 6.104], [5.319, 1.043, 6.68], [2.553, 3.173, 9.544], [8.017, 7.7, 11.204], [3.07, 1.396, 11.815], [9.29, 6.03, 7.786], [9.034, 8.709, 6.076], [0.013, 8.662, 5.427], [8.076, 6.075, 6.704], [2.578, 8.879, 5.766], [1.52, 6.485, 5.678], [8.101, 0.973, 6.179], [6.579, 9.641, 12.266], [3.169, 7.59, 12.174], [9.632, 7.415, 11.355], [2.905, 1.996, 13.334], [3.565, 8.89, 8.196], [4.25, 2.17, 6.284], [3.504, 2.504, 10.709], [8.418, 3.424, 12.145], [6.868, 5.288, 23.867], [9.867, 5.694, 16.787], [4.156, 5.525, 23.966], [6.544, 4.964, 18.848], [2.159, 3.647, 15.982], [3.783, 8.992, 16.183], [5.135, 3.214, 14.498], [4.273, 1.623, 24.006], [8.18, 0.174, 24.009], [6.931, 7.849, 20.045], [6.294, 3.56, 20.461], [0.947, 8.665, 19.571], [8.487, 0.678, 18.466], [6.938, 7.216, 23.18], [1.374, 3.481, 22.397], [5.235, 7.238, 24.4], [10.454, 3.406, 23.986], [0.685, 2.364, 18.582], [7.416, 8.306, 17.022], [5.6, 1.857, 19.402], [9.305, 8.824, 19.307], [9.723, 1.284, 19.966], [8.404, 1.174, 21.569], [1.366, 6.854, 15.073], [9.531, 8.996, 23.802], [0.318, 7.193, 20.709], [3.959, 10.174, 17.783], [4.993, 6.169, 19.42], [3.075, 5.301, 19.513], [7.997, 7.974, 24.573], [8.283, 6.098, 22.035], [9.146, 5.025, 23.56], [5.664, 1.872, 22.573], [2.536, 2.606, 17.779], [2.687, 2.032, 22.924], [4.867, 5.312, 22.152], [0.791, 10.436, 20.427], [2.302, 4.938, 23.403], [2.951, 10.415, 24.166], [8.456, 8.929, 22.091], [6.358, 3.794, 22.418], [2.992, 1.062, 16.574], [3.371, 9.428, 21.805], [4.001, 3.826, 18.442], [10.23, 6.685, 24.046], [4.146, 8.852, 23.636], [7.289, 9.374, 18.668], [4.485, 8.178, 20.362], [4.604, 3.573, 24.481], [5.464, 10.433, 24.126], [7.991, 3.212, 23.465], [5.909, 0.533, 17.748], [8.212, 5.092, 14.543], [8.771, 7.174, 20.396], [1.182, 4.958, 18.409], [9.358, 1.717, 23.343], [6.218, 0.194, 20.368], [0.179, 0.268, 23.953], [2.897, 6.958, 20.768], [3.138, 3.837, 14.329], [6.8, 0.032, 22.5], [8.038, 6.671, 15.813], [9.149, 3.208, 19.726], [2.85, 7.266, 23.862], [1.66, 0.136, 22.433], [0.799, 8.081, 17.632], [1.266, 6.743, 22.655], [5.771, 8.687, 22.233], [0.316, 1.811, 21.836], [0.047, 5.038, 22.07], [0.808, 8.712, 22.769], [5.222, 8.681, 18.491], [7.537, 1.742, 16.699], [2.428, 8.577, 13.219], [2.321, 3.96, 20.704], [7.906, 2.418, 14.623], [9.716, 3.743, 14.45], [1.209, 6.484, 16.882], [6.036, 5.075, 12.845], [0.868, 10.015, 14.79], [9.376, 3.142, 16.758], [9.385, 7.903, 14.943], [3.17, 10.37, 14.59], [9.939, 4.064, 18.28], [2.998, 6.377, 17.553], [6.61, 5.705, 17.041], [6.691, 3.333, 13.434], [2.925, 9.109, 19.183], [4.044, 5.65, 14.547], [5.329, 0.191, 14.377], [4.174, 0.21, 12.034], [8.51, 5.554, 19.123], [3.697, 1.345, 19.088], [6.609, 3.079, 18.032], [0.475, 8.413, 14.12], [4.956, 7.208, 16.751]]}, "structure_after_r2SCAN": {"cell_angstrom": [10.5, 10.5, 30.0], "elements": "O O O Si O O Si Si O O O O O O Si O O Si Si O O O Si O O Si Si Si Si O O O Si Si O O O O O O O O O Si O Si O O O O O O Si Si Si O Si O Si O Si O O Si O Si Si O O O O O O O Hf Hf O O O Hf O O O Hf O Hf Hf O O O O Hf O Hf O O Hf O Hf O Hf O O Hf O Hf O O O O O O Hf O O O O Hf Hf Hf O O O O O Hf O Hf O O O Hf Hf Hf O O Hf O Hf O O O O O Eu O O O Eu Nb O O O O Eu Nb O O Nb O O O O O O O Nb Eu", "tags": "010101000100110001111001111100000010100001110011001100111000000011110011212111122111122221111111211112222122122221112211222111121211211221221121111111111111111111111111", "positions_angstrom": [[1.491, 1.993, 9.049], [1.155, 4.044, 13.064], [9.067, 2.102, 5.543], [5.638, 0.272, 12.807], [9.126, 8.83, 7.701], [2.399, 6.035, 12.034], [10.117, 4.784, 8.425], [3.852, 3.66, 6.712], [1.049, 8.034, 7.768], [5.581, 8.462, 10.045], [8.272, 7.332, 5.701], [5.706, 0.946, 8.27], [7.516, 2.277, 9.789], [0.263, 10.121, 9.299], [5.2, 6.271, 7.327], [8.322, 10.027, 5.506], [3.523, 3.583, 8.272], [0.673, 0.981, 10.037], [5.155, 6.123, 13.451], [9.554, 4.338, 9.914], [10.051, 8.516, 12.356], [2.605, 4.09, 5.8], [10.39, 8.672, 8.703], [1.692, 0.613, 11.261], [10.283, 5.971, 11.831], [8.795, 2.969, 10.558], [6.903, 8.875, 10.86], [1.168, 5.038, 11.762], [1.323, 4.971, 6.174], [8.034, 4.657, 5.897], [4.728, 7.453, 6.321], [4.507, 6.543, 8.774], [7.152, 0.854, 9.021], [3.943, 8.838, 6.617], [3.034, 8.049, 10.544], [4.949, 4.838, 6.622], [1.685, 4.274, 10.381], [9.481, 3.463, 7.721], [6.614, 1.457, 5.824], [8.233, 0.871, 7.802], [0.058, 4.29, 5.435], [7.495, 10.082, 9.94], [6.156, 6.809, 14.52], [4.174, 8.001, 9.413], [1.112, 4.947, 7.803], [1.286, 8.006, 6.155], [9.923, 1.785, 10.643], [4.565, 7.333, 12.546], [4.82, 10.1, 6.19], [6.773, 6.34, 7.588], [6.099, 1.714, 12.222], [10.22, 7.598, 9.872], [9.26, 3.594, 6.104], [5.319, 1.043, 6.68], [2.563, 3.147, 9.531], [7.948, 7.633, 11.107], [3.061, 1.312, 11.768], [9.29, 6.03, 7.786], [9.034, 8.709, 6.076], [0.013, 8.662, 5.427], [8.076, 6.075, 6.704], [2.578, 8.879, 5.766], [1.52, 6.485, 5.678], [8.101, 0.973, 6.179], [6.559, 9.547, 12.288], [3.032, 7.509, 12.066], [9.559, 7.377, 11.315], [2.816, 1.893, 13.275], [3.565, 8.89, 8.196], [4.25, 2.17, 6.284], [3.507, 2.439, 10.689], [8.377, 3.394, 12.058], [6.577, 4.653, 23.46], [9.666, 5.001, 16.288], [3.864, 4.89, 23.56], [6.132, 4.311, 18.403], [2.038, 3.374, 15.847], [3.572, 8.658, 15.909], [5.009, 3.126, 14.358], [3.981, 0.987, 23.6], [7.888, -0.462, 23.602], [6.632, 7.243, 19.708], [6.102, 2.971, 20.075], [0.573, 8.029, 19.213], [8.138, 0.085, 18.152], [6.646, 6.58, 22.774], [1.082, 2.846, 21.991], [4.943, 6.603, 23.993], [10.162, 2.77, 23.579], [0.388, 1.703, 18.324], [7.076, 7.807, 16.777], [5.361, 1.301, 19.054], [8.984, 8.221, 18.97], [9.433, 0.654, 19.607], [8.115, 0.518, 21.193], [1.256, 6.434, 14.78], [9.239, 8.36, 23.395], [-0.013, 6.528, 20.306], [3.578, 9.68, 17.609], [4.711, 5.648, 19.107], [2.834, 4.753, 19.264], [7.705, 7.338, 24.167], [7.992, 5.463, 21.629], [8.855, 4.39, 23.154], [5.372, 1.237, 22.167], [2.264, 2.162, 17.719], [2.395, 1.397, 22.518], [4.575, 4.677, 21.745], [0.476, 9.799, 20.055], [2.01, 4.303, 22.997], [2.659, 9.779, 23.759], [8.164, 8.294, 21.685], [6.066, 3.159, 22.012], [2.676, 0.69, 16.46], [3.09, 8.819, 21.413], [3.924, 3.308, 18.234], [9.938, 6.05, 23.64], [3.854, 8.217, 23.229], [6.967, 8.856, 18.448], [4.204, 7.555, 20.043], [4.312, 2.937, 24.074], [5.172, 9.798, 23.72], [7.7, 2.577, 23.058], [5.52, -0.03, 17.476], [7.823, 4.697, 14.303], [8.44, 6.521, 19.99], [0.95, 4.269, 18.104], [9.066, 1.082, 22.936], [5.948, -0.399, 20.021], [-0.113, -0.368, 23.547], [2.592, 6.319, 20.521], [3.016, 3.704, 14.226], [6.508, -0.603, 22.094], [7.79, 6.265, 15.611], [8.86, 2.58, 19.509], [2.558, 6.63, 23.455], [1.368, -0.499, 22.026], [0.424, 7.35, 17.322], [0.974, 6.108, 22.248], [5.479, 8.051, 21.826], [0.03, 1.182, 21.453], [-0.233, 4.392, 21.666], [0.516, 8.076, 22.363], [4.892, 8.216, 18.267], [7.101, 1.017, 16.163], [2.224, 8.441, 13.101], [2.049, 3.235, 20.243], [7.776, 2.104, 14.331], [9.576, 3.452, 14.389], [1.018, 5.8, 16.539], [5.777, 4.95, 12.537], [0.708, 9.669, 14.915], [9.084, 2.478, 16.53], [9.21, 7.45, 14.803], [3.027, 10.185, 14.432], [9.62, 3.423, 18.031], [2.761, 5.815, 17.362], [6.33, 5.194, 16.685], [6.588, 3.286, 13.286], [2.547, 8.452, 18.834], [3.926, 5.536, 14.403], [5.404, 0.184, 14.397], [4.119, 0.09, 12.089], [8.166, 4.918, 18.699], [3.411, 0.839, 18.918], [6.335, 2.458, 17.618], [0.323, 8.119, 14.086], [4.693, 6.773, 16.457]]}, "run_times": ["melt and quench of 2 cells with the learned potential PET-MAD, 64 runs (168 atoms): 2,501 to 6,194 s each on 4 vCPUs (AMD EPYC, Intel Xeon).", "r²SCAN relaxation in VASP, 128 runs (168 atoms): 1,434 to 18,487 s each on 16 vCPUs (AMD EPYC, Intel Xeon).", "HSE06 single point in VASP, 4 runs (168 atoms): 1,682 to 2,807 s each on 16 vCPUs (AMD EPYC, Intel Xeon)."]}